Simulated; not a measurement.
{"formula": "Mn4Nb2O9", "space_group": "P-3c1", "property": "relaxed structure and ground state", "method": {"name": "PBE0", "program": "dft", "in_general": "The crystal is relaxed with density functional theory in a plane-wave PAW code, using PBE0, a hybrid functional with a quarter of exact exchange, with spin. DFT starts from a learned potential's guess (PET-MAD or PET-OMat) where that lies near the starting structure, and from the starting structure too where the guess goes far. A few collinear magnetic orders are tried wherever a moment survives, and the relaxation keeps the starting symmetry unless such an order lowers it. All this is at 0 K, for perfectly ordered crystals, without zero-point energy, spin–orbit coupling, a Hubbard U or long-range dispersion forces. Here r²SCAN relaxes each crystal first and searches its magnetic orders. PBE0 then relaxes it again on a coarser k-mesh, and its energy is corrected to the usual mesh by the change that r²SCAN shows between the two. In HSE06, where we tested it, that leaves an error of about 2 meV per atom in an insulator, and up to 20 in a metal. Where both functionals give a crystal no moments and a gap of over 0.15 eV, and r²SCAN shows that the coarser mesh displaces its structure, that is corrected in the same way."}, "structure": {"cell": {"a": 5.309, "c": 14.309}, "sites": [["Mn", "4d", "1/3", "2/3", 0.018], ["Mn", "4d", "1/3", "2/3", 0.3014], ["Nb", "4c", 0, 0, 0.1425], ["O", "6f", 0.2772, 0, 0.25], ["O", "12g", 0.0265, 0.3338, 0.9138]], "relaxed_in": "PBE0", "starting_structure": "a measured one from the Crystallography Open Database", "before_relaxation": {"space_group": "P-3c1", "cell": {"a": 5.329, "c": 14.315}, "sites": [["Mn", "4d", "1/3", "2/3", 0.019], ["Mn", "4d", "1/3", "2/3", 0.3034], ["Nb", "4c", 0, 0, 0.1426], ["O", "6f", 0.276, 0, 0.25], ["O", "12g", 0.028, 0.336, 0.914]]}}, "values": {"volume_Å3_per_atom": 11.64, "density_g_per_cm3": 5.23, "formation_energy_eV_per_atom": -2.395, "band_gap_eV": 4.4, "least_direct_gap_eV": 4.4, "magnetic_order": "antiferromagnetic", "net_spin_moment_μB_per_formula_unit": 0.0, "largest_atomic_spin_moment_μB": 4.22}, "measured": ["Measured at an unlisted temperature: a = 5.329 Å and c = 14.315 Å (Rohweder and Müller-Buschbaum, Journal of the Less Common Metals, 1988; COD 2002395). The relaxed volume is 0.8% smaller. In the measured cell, the relaxed fractional coordinates put every atom within 0.03 Å of its measured place."], "notes_on_the_results": {"notes": ["Relaxed Mn₄Nb₂O₉: space group P-3c1, 30 atoms in the primitive cell, 11.64 Å³ per atom, 5.23 g/cm³", "Neighbours: Mn1 has 6 O (3 at 2.14 and 3 at 2.26 Å) [MnO₆ octahedron, angles 81 to 101°]. Mn2 has 6 O (3 at 2.07 and 3 at 2.34 Å) [MnO₆ octahedron, uneven bonds, angles 78 to 108°]. Nb has 6 O (3 at 1.89 and 3 at 2.13 Å) [NbO₆ octahedron, uneven bonds, angles 74 to 103°]. O1 has 2 Mn at 2.07 Å and 2 Nb at 2.13 Å. O2 has 1 Nb at 1.89 Å and 3 Mn (1 at 2.14, 1 at 2.26 and 1 at 2.34 Å). The shortest Nb–Nb distance is 3.08 Å, Mn–Mn 3.10 Å and Mn–Nb 3.17 Å.", "Formation energy: −2.395 eV per atom, from antiferromagnetic δ-Mn (space group Im-3m, not its usual form), bcc Nb (space group Im-3m) and O₂ molecules.", "Magnetism: antiferromagnetic, with no net moment. Spins are opposed in all of the Mn1–Mn1 pairs at 3.11 Å and in all of the Mn2–Mn2 pairs at 3.40 Å. The spins form alternating (100) layers, 1.5 to 3.1 Å apart. The moments within atomic spheres, whose radii are about 0.4 of each atom's shortest bond and so grow with it, are Mn1 ±4.22, Mn2 ±4.13 μB. r²SCAN searched the magnetic orders from 52 collinear starts, and its best with opposed spins was then relaxed in PBE0, as were parallel spins. In PBE0 it lies 49 meV per Mn below them. In r²SCAN itself, the best order with opposed spins lies 70 meV per Mn below parallel spins.", "r²SCAN had relaxed the crystal to 11.53 Å³ per atom.", "Band gap (PBE0): 4.40 eV, direct, at Γ. On this structure r²SCAN's gap is 2.17 eV, and direct."]}, "run_times": {"this_calculation": ["The learned potential PET-OMat, first guess at the structure, which DFT may not use (30 atoms): 15 s on 4 vCPUs (Intel Xeon).", "r²SCAN single point, 13 runs (30 atoms, 36 k-points, spin-polarised): from 13 s to 35 s (both of those: light settings) on 4 vCPUs, summing to 5.2 min.", "r²SCAN single point, 46 runs (spin-polarised): from 4 s (30 atoms, 36 k-points, light settings) to 24 s (60 atoms, 18 k-points, light settings) on 16 vCPUs, summing to 7.3 min.", "r²SCAN relaxation, 2 runs (30 atoms, 36 k-points, spin-polarised): 10 s (7 steps) and 14 s (6 steps) on 16 vCPUs (AMD EPYC).", "PBE0 single point, 2 runs (30 atoms, 36 k-points, spin-polarised): 87 s to 2.4 min each on 32 vCPUs (Intel Xeon).", "PBE0 single point (30 atoms, 36 k-points, spin-polarised): 60 s on 16 vCPUs (AMD EPYC).", "PBEsol+U single point, 2 runs (30 atoms, 9 k-points, spin-polarised): 6 to 8 s each on 4 vCPUs (AMD EPYC).", "PBE0 single point, 2 runs (30 atoms, 36 k-points, spin-polarised): 2.6 to 2.7 min each on 32 vCPUs (Intel Xeon).", "PBE0 relaxation, 2 runs (30 atoms, 36 k-points, spin-polarised, 6 steps): 4.7 to 5.2 min each on 32 vCPUs (Intel Xeon).", "r²SCAN single point with band energies, 2 runs (30 atoms, 144 k-points, spin-polarised): 30 s (bands at 48 k-points) and 47 s (bands at 4 k-points) on 16 vCPUs (AMD EPYC).", "Together these used 13 vCPU-hours."]}}